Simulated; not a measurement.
{"formula": "Rb3Sc(OH)6", "space_group": "R-3c", "property": "band gap", "method": {"name": "HSE06, without phonons or spin–orbit coupling, but for the values that name the coupling", "program": "dft"}, "structure": {"cell": {"a": 11.376, "c": 11.408}, "sites": [["Rb", "18e", 0.3792, 0, 0.25], ["Sc", "6b", 0, 0, 0], ["O", "36f", 0.0162, 0.1603, 0.3913], ["H", "36f", 0.0563, 0.158, 0.3177]], "relaxed_in": "r²SCAN", "starting_structure": "a calculated one from the Materials Project"}, "values": {"band_gap_eV": 5.49, "gap_type": "direct", "valence_top_at": "Γ", "conduction_bottom_at": "Γ", "least_direct_gap_eV": 5.49, "band_gap_with_spin_orbit_eV": 5.48}, "ground_state": {"method": "r²SCAN", "program": "dft", "energy_above_hull_meV_per_atom": 10, "band_gap_eV": 4.4, "magnetic_order": "none"}, "notes_on_the_results": {"notes": ["The gap with spin–orbit coupling is HSE06's, less the 0.01 eV that the coupling takes from the gap in r²SCAN on this structure."], "on_the_method": {"known_error": "In our tests on crystals other than halides to which it gave 4 to 6 eV, HSE06 missed 14 measured band gaps by 0.4 eV on average, nearly always too narrow, and 28 edges of absorption by as much, either way."}}, "run_times": {"this_property": ["HSE06 single point with band energies (32 atoms, 3×3×3 k-mesh, bands at 3 k-points): 24 s on 16 vCPUs (AMD EPYC).", "r²SCAN+SOC single point with band energies (32 atoms, 3×3×3 k-mesh, with a search for the band edges over many further k-points): 15 s on 16 vCPUs (AMD EPYC).", "Together these used 10 vCPU-minutes.", "Of these, the runs added for a study of the band edges with spin–orbit coupling (methods run: r²SCAN+SOC) used 4.0 vCPU-minutes.", "A calculation may also rest on runs that weren't added for it."]}}